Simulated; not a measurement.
{"material": "amorphous Si₅₉Al₄₁ oxynitride with 47% N", "family": "silicate glasses and oxynitrides", "design": {"base": "Si", "second": "Al", "second_percent": 41, "third": null, "third_percent": 0, "fourth": null, "fourth_percent": 0, "nitrogen": 47}, "nominal_atomic_percent": {"Al": 16.71, "N": 27.84, "O": 31.4, "Si": 24.05}, "method": "One cell of this glass, which learned potentials quenched from the melt and DFT then relaxed. One cell's values scatter about the glass's. Springs kept the hot anions from pairing. So fast a quench leaves more disorder than a real glass has, and the composition may really crystallise or unmix. VASP then calculated the cells in r²SCAN+rVV10 at one k-point, without spin. A cell counts as relaxed if no force is over 0.15 eV/Å. A learned potential proposes how the ions follow a strain or a field, and directions in which it slides are pinned. That can leave one cell's modulus a fifth too high. The moduli are Voigt's averages, an upper bound. Neighbours are counted within 1.32 times the cation's usual distance to its three nearest anions, and their means are over the cations. The mean bond length averages each kind of bond's median. The formation energy is from the elements' crystals and molecules, whose runs had their own cutoff and k-meshes, with no correction. The electrons' responses are plain r²SCAN's. The spectrum is of independent electrons on a finer mesh, with the empty bands raised by HSE06's shift. Tauc's line is fitted where α is 30,000 to 200,000 per cm, and no gap is given where it ends well below the cells' lowest transitions. The index is at 633 nm, from ε∞ in a finite field, with that spectrum's dispersion.", "check_against_measurements": {"summary": "Against measurements on dense films and bulk glasses of oxides and oxynitrides, this method's mean error, and its root-mean-square error in a change, were: density 1% low and 5% (45 cases); Young's modulus 18% low and 21% (29 cases); index 1% high and 3% (34 cases); dielectric constant κ 3% low and 37% (76 cases); Tauc gap 13% low and 23% (31 cases, and 1 with no value). Over amorphous materials of all sorts, they were 1% high and 2% for 50 bond lengths, and 1% high and 13% for 53 coordination numbers. No formation energy or thermal conductivity was compared.", "properties": {"density": {"bar": "met", "least_change_taken_as_resolved": "12%"}, "Young's modulus": {"bar": "missed, with an error in a change of 21% (23% among films), against a bar of 11% and 64% for predicting no change", "least_change_taken_as_resolved": "26%"}, "refractive index": {"bar": "missed, with an error in a change of 4.1% among films, against a bar of 3.5% and 19% for predicting no change", "least_change_taken_as_resolved": "7%"}, "dielectric constant κ": {"bar": "missed, with an error in a change of 37% (45% among films), against a bar of 15% and 90% for predicting no change", "least_change_taken_as_resolved": "57%"}, "Tauc gap": {"bar": "missed, with an error in a change of 23%, against a bar of 9% and 39% for predicting no change", "least_change_taken_as_resolved": "26%"}, "mean bond length": {"bar": "missed, with an error in a change of 2.7% among films, against a bar of 2% and 22% for predicting no change", "least_change_taken_as_resolved": "4%"}, "mean coordination number": {"bar": "missed, with an error in a change of 13% (15% among films), against a bar of 10% and 69% for predicting no change", "least_change_taken_as_resolved": "17%"}}}, "atoms_in_the_cell": {"Al": 17, "N": 29, "O": 32, "Si": 25}, "density_g_per_cm3": 2.961, "youngs_modulus_gpa": 183.153, "mean_coordination": 4.119, "mean_bond_length_angstrom": 1.757, "formation_energy_ev_per_atom": -2.081, "static_dielectric_constant": 7.864, "refractive_index": 1.822, "tauc_gap_ev": 5.021, "bulk_modulus_gpa": 128.31, "shear_modulus_gpa": 72.559, "electronic_dielectric_constant": 3.248, "hse06_gap_between_levels_at_gamma_ev": 4.659, "failures": [], "structure_from_the_learned_potential": {"cubic_cell_side_angstrom": 10.536, "positions_angstrom": {"Al": [[4.844, 10.531, 9.084], [8.209, 5.769, 8.808], [0.51, 6.853, 10.067], [6.569, 5.336, 6.895], [3.031, 8.148, 1.365], [5.049, 0.887, 1.139], [7.903, 9.954, 3.889], [3.423, 7.627, 9.4], [10.089, 8.296, 5.553], [7.137, 9.18, 0.546], [5.242, 3.314, 9.94], [9.477, 5.672, 5.948], [2.741, 9.224, 6.867], [4.67, 9.479, 3.748], [2.068, 6.384, 6.619], [7.22, 7.125, 4.28], [10.275, 8.602, 2.481]], "N": [[1.958, 3.084, 9.218], [6.738, 3.852, 3.682], [4.199, 1.593, 10.084], [0.158, 5.267, 0.529], [2.811, 9.111, 10.408], [2.963, 1.113, 5.371], [4.288, 0.38, 2.748], [2.837, 4.73, 1.348], [9.492, 9.285, 7.102], [5.789, 6.594, 5.489], [0.231, 8.684, 9.691], [7.749, 9.939, 2.058], [2.955, 6.747, 5.046], [6.397, 8.793, 4.214], [1.132, 2.357, 1.412], [8.386, 1.485, 7.704], [5.567, 0.992, 7.481], [3.187, 0.211, 7.908], [6.559, 6.356, 8.409], [6.375, 3.547, 6.49], [5.553, 4.318, 1.02], [6.599, 1.858, 1.559], [6.892, 2.892, 9.156], [4.361, 9.449, 5.747], [9.651, 3.017, 9.971], [0.628, 9.977, 1.586], [8.447, 3.866, 1.906], [1.505, 9.225, 5.423], [1.201, 0.82, 9.752]], "O": [[9.357, 1.422, 2.352], [8.607, 7.098, 5.339], [3.201, 2.809, 3.205], [6.738, 8.709, 7.002], [0.742, 7.563, 3.584], [8.444, 5.055, 7.214], [4.682, 6.104, 2.959], [3.247, 8.496, 3.116], [2.771, 7.697, 7.667], [9.37, 7.535, 1.386], [8.157, 0.442, 5.286], [5.009, 8.57, 8.852], [1.002, 0.993, 3.731], [4.243, 4.466, 9.059], [6.757, 7.512, 0.933], [9.452, 9.102, 4.007], [8.21, 5.487, 0.06], [9.33, 4.561, 4.626], [8.403, 0.758, 10.413], [4.403, 4.387, 4.947], [7.799, 8.711, 9.325], [5.751, 10.147, 0.087], [2.135, 6.114, 9.432], [9.592, 6.861, 8.752], [1.538, 7.165, 1.312], [2.341, 4.823, 7.225], [1.079, 4.608, 2.982], [7.833, 6.139, 2.915], [0.147, 0.937, 6.191], [4.131, 6.914, 0.584], [0.356, 6.697, 6.248], [5.21, 1.882, 4.712]], "Si": [[0.751, 2.416, 10.232], [3.809, 1.508, 3.904], [9.478, 8.563, 8.629], [4.227, 0.63, 6.52], [1.219, 9.806, 10.481], [8.047, 0.94, 1.497], [2.658, 4.592, 8.786], [4.374, 5.47, 1.431], [2.119, 7.998, 4.277], [6.755, 2.228, 7.534], [1.351, 5.576, 1.662], [5.746, 8.419, 5.79], [9.139, 0.403, 6.592], [4.369, 5.949, 4.569], [6.674, 3.466, 1.965], [2.1, 3.472, 2.275], [5.72, 3.405, 4.967], [1.345, 0.465, 5.212], [8.034, 6.669, 1.303], [0.399, 1.001, 2.234], [6.493, 7.997, 8.443], [9.365, 4.278, 0.555], [2.704, 1.46, 9.166], [8.297, 4.487, 3.454], [8.37, 2.02, 9.339]]}}, "structure_relaxed_by_dft": {"cubic_cell_side_angstrom": 10.525, "positions_angstrom": {"Al": [[4.862, 0.013, 9.06], [8.198, 5.754, 8.802], [0.507, 6.843, 10.038], [6.562, 5.327, 6.894], [3.024, 8.139, 1.364], [5.04, 0.886, 1.13], [7.9, 9.944, 3.89], [3.428, 7.634, 9.391], [10.081, 8.278, 5.542], [7.128, 9.166, 0.545], [5.241, 3.312, 9.927], [9.48, 5.652, 5.949], [2.748, 9.219, 6.857], [4.674, 9.47, 3.738], [2.069, 6.373, 6.615], [7.219, 7.11, 4.283], [10.266, 8.59, 2.481]], "N": [[1.96, 3.081, 9.204], [6.729, 3.838, 3.682], [4.201, 1.602, 10.067], [0.153, 5.27, 0.52], [2.802, 9.108, 10.403], [2.958, 1.121, 5.369], [4.277, 0.383, 2.74], [2.831, 4.725, 1.342], [9.477, 9.269, 7.088], [5.782, 6.582, 5.489], [0.232, 8.677, 9.673], [7.728, 9.929, 2.062], [2.954, 6.739, 5.04], [6.393, 8.778, 4.21], [1.125, 2.358, 1.411], [8.384, 1.481, 7.701], [5.573, 0.993, 7.465], [3.187, 0.222, 7.897], [6.547, 6.347, 8.408], [6.368, 3.541, 6.486], [5.543, 4.313, 1.013], [6.587, 1.859, 1.55], [6.887, 2.889, 9.147], [4.364, 9.453, 5.738], [9.642, 3.026, 9.949], [0.614, 9.973, 1.585], [8.441, 3.861, 1.904], [1.51, 9.222, 5.413], [1.2, 0.823, 9.743]], "O": [[9.339, 1.419, 2.364], [8.608, 7.076, 5.335], [3.197, 2.812, 3.199], [6.733, 8.697, 6.999], [0.737, 7.55, 3.586], [8.435, 5.044, 7.21], [4.675, 6.09, 2.957], [3.249, 8.485, 3.112], [2.784, 7.691, 7.655], [9.347, 7.537, 1.39], [8.142, 0.45, 5.281], [5.0, 8.571, 8.839], [1.005, 1.002, 3.732], [4.247, 4.454, 9.03], [6.731, 7.503, 0.939], [9.45, 9.097, 4.008], [8.194, 5.487, 0.068], [9.328, 4.541, 4.628], [8.408, 0.762, 10.41], [4.39, 4.373, 4.949], [7.792, 8.703, 9.323], [5.751, 10.141, 0.078], [2.134, 6.105, 9.414], [9.574, 6.849, 8.753], [1.531, 7.164, 1.312], [2.339, 4.809, 7.206], [1.072, 4.617, 2.98], [7.821, 6.125, 2.913], [0.147, 0.936, 6.194], [4.122, 6.907, 0.575], [0.362, 6.693, 6.248], [5.198, 1.866, 4.723]], "Si": [[0.748, 2.42, 10.216], [3.795, 1.506, 3.897], [9.47, 8.555, 8.616], [4.237, 0.641, 6.501], [1.214, 9.798, 10.475], [8.032, 0.941, 1.504], [2.66, 4.586, 8.769], [4.367, 5.466, 1.426], [2.117, 7.987, 4.274], [6.758, 2.226, 7.525], [1.345, 5.574, 1.65], [5.74, 8.412, 5.786], [9.127, 0.398, 6.587], [4.367, 5.937, 4.568], [6.664, 3.464, 1.96], [2.092, 3.473, 2.275], [5.71, 3.395, 4.968], [1.344, 0.474, 5.213], [8.015, 6.664, 1.308], [0.394, 1.005, 2.237], [6.484, 7.986, 8.442], [9.356, 4.275, 0.554], [2.703, 1.453, 9.153], [8.292, 4.46, 3.457], [8.364, 2.019, 9.331]]}}, "run_times": ["melt and quench on the learned potential PET-MAD-S 1.6 (with VASP's single points, to correct its pressure), 2 runs (101 to 103 atoms): 4,541 to 4,815 s each on 4 vCPUs (AMD EPYC).", "r²SCAN+rVV10 relaxation in VASP, 6 runs (98 to 103 atoms): 208 to 480 s each on 16 vCPUs (AMD EPYC, Intel Xeon).", "r²SCAN response to a field in VASP, 4 runs (98 to 103 atoms): 492 to 886 s each on 16 vCPUs (AMD EPYC, Intel Xeon).", "r²SCAN+rVV10 force constants in VASP, 4 runs (98 to 103 atoms): 321 to 739 s each on 16 vCPUs (AMD EPYC, Intel Xeon).", "r²SCAN+rVV10 elastic constants in VASP, 6 runs (98 to 103 atoms): 546 to 1,036 s each on 16 vCPUs (AMD EPYC, Intel Xeon).", "HSE06 levels in VASP, 4 runs (98 to 103 atoms): 85 to 160 s each on 16 vCPUs (AMD EPYC, Intel Xeon).", "r²SCAN optical spectrum in VASP, 4 runs (98 to 103 atoms): 363 to 975 s each on 16 vCPUs (AMD EPYC).", "melt and quench on the learned potential PET-MAD-S 1.6, 4 runs (98 to 103 atoms): 4,893 to 6,686 s each on 4 vCPUs (AMD EPYC, Intel Xeon)."]}